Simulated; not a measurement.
{"material": "amorphous Si₁O₁.₂₂N₀.₅₂ on InGaAs₂", "family": "amorphous insulators on silicon, germanium and other cubic channels", "design": {"channel": "InGaAs2", "host": "Si", "guest": null, "share": 0.2, "nitrogen": 0.3}, "what": "one periodic stack of amorphous Si₁O₁.₂₂N₀.₅₂ and InGaAs₂(001), with two interfaces", "formula": "Ga24In24As40N36O82Si62", "method": "A stack is periodic, with two abrupt interfaces on InGaAs₂(001), and has no native oxide, interlayer, hydrogen or fixed charge. Both of the channel's faces end in Ga and In. The insulator has just enough extra anions to take the electrons of the faces' cut bonds. The channel is an unstrained, ordered cell of eight atoms, and not a random alloy. The insulator was melted and quenched between the faces by the learned potential PET-MAD, with every mass set to 25 u, under restraints that keep the channel whole, its back bonds free of anions, the anions apart and the film unpolarised. Then r²SCAN relaxed it for up to about eight steps at one k-point, with the channel's inner planes held, and lined up the two sides by the potentials at their atoms. The insulator's edges are medians over 6 cells of the glass alone, which PET-MAD quenched and r²SCAN relaxed. They are from PBE0 with 1/ε∞ of exact exchange, in one snapshot of PET-MAD's zero-point and 300 K vibrations. The channel's edges are HSE06's at r²SCAN's lattice, with the valence edge raised as spin–orbit coupling raises r²SCAN's. The code is our DFT code, but for the channel's lattice and spin–orbit shift and the glass's ε∞, which are VASP's.", "check_against_measurements": {"summary": "This method failed its check, against internal photoemission from one group on 12 channels and photoemission from seven groups on silicon. Between channels, a change in the insulator's conduction edge over the channel's valence edge was 0.68 eV off (root mean square), where 0.5 was allowed and predicting no change gives 0.70. A change of insulator was 0.69 eV off for electrons, against 0.64, and 0.87 for holes, against 0.92. Without silica, both were about twice as far off as predicting no change. Against internal photoemission, the conduction edges of insulators other than silica lay 0.5 eV too low on silicon, on average, and 0.5 eV too high on germanium. Barriers for holes were 0.7 eV too high on average, and Al₂O₃'s and HfO₂'s on silicon 0.9 to 2.3 eV too high. Nine of the alloy channels weren't compared, SiGe among them. The channel's gap, which the barrier for electrons subtracts, is unchecked, as are the density, the permittivity and the bonds.", "properties": {}}, "caveats": ["The potential feels no long-range field, and it sets where the ions near the interface end up, and so the interface's dipole. Melting eight pairs again in r²SCAN moved their mean barriers by up to 0.7 eV, and the standard errors leave that out.", "A stack has a gap if r²SCAN gives it over 0.3 eV at its one k-point. The others are averaged in, and the mean is unsound if they are the majority.", "By our own rule, a cell is partly crystallised if its cations' strongest Bragg peak is over half a perfect crystal's. Glassy ones have 0.15 to 0.4 of it, and some lie between.", "The hybrid's gaps of these glasses can miss those of real films by about 2 eV either way. Silica's is 9.9 eV against a measured 8.9 (Afanas'ev and Stesmans, 2000)."], "this_stack": {"electron_barrier_ev": 4.054, "hole_barrier_ev": 2.002, "r2scan_gap_at_one_k_point_ev": 0.018}, "mean_of_all_stacks": {"electron_barrier_ev": 3.582, "hole_barrier_ev": 2.473, "percent_with_a_gap": 60.0}, "partly_crystallised": false, "strongest_bragg_peak_of_the_cations": 0.178, "mean_atom_of_the_channel_faces": {"bonds_to_insulator_anions": 1.75, "bonds_to_insulator_cations": 0.25, "bonds_along_the_face": 0.125, "share_with_under_four_bonds": 0.125}, "largest_force_left_ev_angstrom": 0.088, "quench_ps": 13.8, "structure_from_learned_potential": {"lattice_angstrom": [[11.782, 0.0, 0.0], [0.0, 11.782, 0.0], [0.0, 0.0, 33.538]], "sites_fractional": [["Ga", 0.9985, 0.0315, 0.4449], ["In", 0.2251, 0.2105, 0.4437], ["Ga", 0.0274, 0.4974, 0.4312], ["In", 0.2843, 0.7911, 0.4336], ["Ga", 0.4999, 0.9954, 0.4291], ["In", 0.786, 0.291, 0.439], ["Ga", 0.5361, 0.5285, 0.4323], ["In", 0.6959, 0.6932, 0.4364], ["As", 0.136, 0.3651, 0.3913], ["As", 0.3884, 0.1391, 0.394], ["As", 0.1118, 0.8914, 0.3987], ["As", 0.3918, 0.6363, 0.3926], ["As", 0.6284, 0.3838, 0.3923], ["As", 0.8862, 0.1377, 0.3945], ["As", 0.6262, 0.8703, 0.3923], ["As", 0.8905, 0.6302, 0.3992], ["Ga", 0.0054, 0.2537, 0.3503], ["In", 0.2514, 0.0042, 0.3523], ["Ga", 0.0036, 0.7577, 0.3543], ["In", 0.2572, 0.5068, 0.3508], ["Ga", 0.5058, 0.2601, 0.3507], ["In", 0.7554, 0.0058, 0.3515], ["Ga", 0.5047, 0.7564, 0.349], ["In", 0.7624, 0.5111, 0.3503], ["As", 0.1151, 0.125, 0.3074], ["As", 0.385, 0.375, 0.3074], ["As", 0.1151, 0.625, 0.3074], ["As", 0.385, 0.875, 0.3074], ["As", 0.6151, 0.125, 0.3074], ["As", 0.885, 0.375, 0.3074], ["As", 0.6151, 0.625, 0.3074], ["As", 0.885, 0.875, 0.3074], ["Ga", 0.0, 0.0, 0.2635], ["In", 0.25, 0.25, 0.2635], ["Ga", 0.0, 0.5, 0.2635], ["In", 0.25, 0.75, 0.2635], ["Ga", 0.5, 0.0, 0.2635], ["In", 0.75, 0.25, 0.2635], ["Ga", 0.5, 0.5, 0.2635], ["In", 0.75, 0.75, 0.2635], ["As", 0.1151, 0.375, 0.2196], ["As", 0.385, 0.125, 0.2196], ["As", 0.1151, 0.875, 0.2196], ["As", 0.385, 0.625, 0.2196], ["As", 0.6151, 0.375, 0.2196], ["As", 0.885, 0.125, 0.2196], ["As", 0.6151, 0.875, 0.2196], ["As", 0.885, 0.625, 0.2196], ["Ga", 0.0, 0.25, 0.1756], ["In", 0.25, 0.0, 0.1756], ["Ga", 0.0, 0.75, 0.1756], ["In", 0.25, 0.5, 0.1756], ["Ga", 0.5, 0.25, 0.1756], ["In", 0.75, 0.0, 0.1756], ["Ga", 0.5, 0.75, 0.1756], ["In", 0.75, 0.5, 0.1756], ["As", 0.1151, 0.125, 0.1317], ["As", 0.385, 0.375, 0.1317], ["As", 0.1151, 0.625, 0.1317], ["As", 0.385, 0.875, 0.1317], ["As", 0.6151, 0.125, 0.1317], ["As", 0.885, 0.375, 0.1317], ["As", 0.6151, 0.625, 0.1317], ["As", 0.885, 0.875, 0.1317], ["Ga", 0.9975, 0.0016, 0.0888], ["In", 0.2544, 0.2451, 0.0877], ["Ga", 0.9995, 0.5053, 0.0869], ["In", 0.237, 0.7565, 0.0849], ["Ga", 0.4931, 0.0079, 0.0909], ["In", 0.7507, 0.2492, 0.0875], ["Ga", 0.5027, 0.5033, 0.0881], ["In", 0.7422, 0.7504, 0.0832], ["As", 0.1209, 0.3772, 0.0457], ["As", 0.3825, 0.1148, 0.042], ["As", 0.0932, 0.8822, 0.04], ["As", 0.3863, 0.6314, 0.0435], ["As", 0.622, 0.3801, 0.0415], ["As", 0.8974, 0.1323, 0.043], ["As", 0.5905, 0.8884, 0.0459], ["As", 0.8816, 0.6147, 0.0378], ["Ga", 0.038, 0.2406, 0.997], ["In", 0.2346, 0.9988, 0.9939], ["Ga", 0.9453, 0.783, 0.9959], ["In", 0.2886, 0.4673, 0.0073], ["Ga", 0.4885, 0.2616, 0.0046], ["In", 0.7546, 0.9959, 0.0105], ["Ga", 0.4593, 0.7821, 0.998], ["In", 0.8071, 0.4324, 0.9961], ["O", 0.1355, 0.6423, 0.6653], ["O", 0.8829, 0.9522, 0.8362], ["Si", 0.0971, 0.2734, 0.784], ["N", 0.0237, 0.3434, 0.5399], ["N", 0.3661, 0.339, 0.9703], ["Si", 0.7473, 0.9524, 0.7574], ["O", 0.7222, 0.8001, 0.4898], ["O", 0.6203, 0.799, 0.5646], ["N", 0.3608, 0.182, 0.9216], ["Si", 0.1082, 0.4484, 0.9023], ["O", 0.3927, 0.6229, 0.843], ["N", 0.5551, 0.1817, 0.6262], ["O", 0.4362, 0.383, 0.6117], ["Si", 0.0632, 0.6878, 0.7039], ["Si", 0.0966, 0.8048, 0.5517], ["O", 0.198, 0.0659, 0.6982], ["Si", 0.5294, 0.2893, 0.8523], ["Si", 0.4103, 0.9826, 0.4972], ["O", 0.475, 0.9932, 0.8795], ["O", 0.1486, 0.5451, 0.5301], ["Si", 0.0579, 0.0475, 0.582], ["O", 0.0055, 0.3431, 0.8096], ["O", 0.6102, 0.315, 0.8125], ["O", 0.7478, 0.0277, 0.6093], ["Si", 0.8599, 0.713, 0.7483], ["Si", 0.6915, 0.7833, 0.9558], ["Si", 0.503, 0.867, 0.5683], ["Si", 0.0947, 0.0896, 0.6684], ["Si", 0.7237, 0.2961, 0.7111], ["Si", 0.1534, 0.4098, 0.5386], ["O", 0.4327, 0.2089, 0.8316], ["Si", 0.6885, 0.6797, 0.8784], ["O", 0.6919, 0.9836, 0.7997], ["Si", 0.2647, 0.5883, 0.6722], ["O", 0.42, 0.809, 0.6007], ["N", 0.9197, 0.7141, 0.7006], ["N", 0.7965, 0.4172, 0.8261], ["Si", 0.9479, 0.3058, 0.6642], ["Si", 0.2665, 0.8177, 0.7001], ["N", 0.7783, 0.6368, 0.543], ["Si", 0.6227, 0.8906, 0.6873], ["O", 0.5664, 0.2601, 0.9515], ["O", 0.1762, 0.3542, 0.9282], ["O", 0.8539, 0.0368, 0.7491], ["O", 0.5743, 0.3094, 0.558], ["Si", 0.441, 0.5826, 0.5107], ["N", 0.1805, 0.6681, 0.816], ["N", 0.2107, 0.73, 0.8912], ["O", 0.0383, 0.7793, 0.9499], ["O", 0.2035, 0.7868, 0.5817], ["Si", 0.9483, 0.922, 0.877], ["O", 0.2623, 0.8512, 0.6536], ["O", 0.7492, 0.7043, 0.9205], ["Si", 0.8891, 0.3267, 0.9223], ["Si", 0.6949, 0.274, 0.5377], ["N", 0.6806, 0.2564, 0.4862], ["O", 0.2063, 0.2544, 0.8121], ["N", 0.5729, 0.9961, 0.6586], ["O", 0.0191, 0.1669, 0.77], ["N", 0.1643, 0.1631, 0.9738], ["Si", 0.6568, 0.1107, 0.4947], ["O", 0.3037, 0.9907, 0.5921], ["N", 0.9997, 0.7705, 0.8687], ["O", 0.7816, 0.8216, 0.7557], ["O", 0.926, 0.9085, 0.4683], ["Si", 0.3176, 0.0553, 0.7235], ["O", 0.0087, 0.4194, 0.6851], ["Si", 0.3616, 0.0628, 0.8933], ["O", 0.7713, 0.6041, 0.7498], ["Si", 0.6115, 0.0496, 0.6141], ["Si", 0.696, 0.2326, 0.9225], ["N", 0.9626, 0.7214, 0.7849], ["O", 0.5957, 0.5693, 0.8073], ["O", 0.7336, 0.8261, 0.669], ["O", 0.3781, 0.2, 0.574], ["O", 0.5838, 0.7151, 0.9737], ["O", 0.3188, 0.5645, 0.6282], ["O", 0.273, 0.0946, 0.8538], ["O", 0.6498, 0.969, 0.7257], ["N", 0.7923, 0.2691, 0.7551], ["O", 0.9548, 0.3732, 0.4629], ["O", 0.9477, 0.3229, 0.6159], ["O", 0.8338, 0.2116, 0.9041], ["N", 0.1713, 0.91, 0.8259], ["O", 0.6214, 0.2058, 0.7029], ["Si", 0.1137, 0.4467, 0.7149], ["Si", 0.673, 0.7157, 0.5309], ["O", 0.9901, 0.7257, 0.5609], ["N", 0.3365, 0.6853, 0.7034], ["Si", 0.8813, 0.1589, 0.7696], ["O", 0.5323, 0.7973, 0.702], ["O", 0.7985, 0.3485, 0.5548], ["N", 0.324, 0.1027, 0.7686], ["O", 0.9355, 0.5172, 0.5813], ["N", 0.7856, 0.6568, 0.841], ["Si", 0.8836, 0.6452, 0.5752], ["O", 0.4101, 0.1217, 0.6942], ["O", 0.0523, 0.0091, 0.8847], ["Si", 0.8083, 0.9144, 0.4924], ["O", 0.0685, 0.9385, 0.5509], ["O", 0.4669, 0.7252, 0.7766], ["Si", 0.4874, 0.2662, 0.5931], ["Si", 0.5347, 0.1317, 0.6754], ["O", 0.1347, 0.5954, 0.4538], ["Si", 0.0677, 0.6151, 0.7875], ["O", 0.3246, 0.6493, 0.4933], ["Si", 0.2923, 0.8607, 0.6076], ["O", 0.5394, 0.9962, 0.5776], ["Si", 0.7454, 0.2927, 0.804], ["N", 0.3269, 0.8448, 0.9727], ["N", 0.7983, 0.8389, 0.9839], ["Si", 0.0734, 0.7036, 0.9133], ["O", 0.1369, 0.3485, 0.7468], ["O", 0.0702, 0.5694, 0.9239], ["O", 0.7474, 0.0255, 0.4719], ["O", 0.6259, 0.2246, 0.8807], ["O", 0.2055, 0.4948, 0.8704], ["Si", 0.921, 0.383, 0.5742], ["N", 0.3665, 0.9328, 0.4523], ["O", 0.7012, 0.0308, 0.8721], ["O", 0.3151, 0.0662, 0.5172], ["Si", 0.2613, 0.6124, 0.8547], ["Si", 0.3163, 0.1685, 0.8096], ["N", 0.994, 0.555, 0.8277], ["N", 0.9427, 0.338, 0.9687], ["O", 0.1571, 0.1383, 0.5662], ["O", 0.7087, 0.0988, 0.9468], ["Si", 0.8113, 0.7115, 0.6641], ["O", 0.9331, 0.1029, 0.5704], ["O", 0.4335, 0.8758, 0.5268], ["O", 0.3353, 0.9149, 0.7232], ["Si", 0.4499, 0.3055, 0.9256], ["O", 0.8608, 0.9401, 0.9134], ["N", 0.819, 0.1696, 0.8175], ["Si", 0.1848, 0.6345, 0.4965], ["O", 0.4079, 0.5411, 0.5553], ["O", 0.4665, 0.4844, 0.4784], ["N", 0.976, 0.3951, 0.8875], ["O", 0.6516, 0.5451, 0.8786], ["N", 0.6318, 0.8896, 0.9257], ["N", 0.0672, 0.1608, 0.4704], ["O", 0.2355, 0.4659, 0.6922], ["Si", 0.9393, 0.4263, 0.8386], ["Si", 0.3503, 0.4754, 0.593], ["Si", 0.731, 0.9911, 0.9163], ["O", 0.7505, 0.3674, 0.9345], ["Si", 0.1784, 0.9913, 0.8653], ["O", 0.1425, 0.7621, 0.5072], ["Si", 0.2532, 0.2499, 0.9492], ["O", 0.2416, 0.4025, 0.5751], ["Si", 0.7071, 0.5296, 0.8337], ["Si", 0.7741, 0.0411, 0.8324], ["O", 0.1363, 0.8002, 0.7169], ["Si", 0.8075, 0.0489, 0.5664], ["N", 0.0138, 0.1936, 0.6809], ["Si", 0.2891, 0.1006, 0.5637], ["N", 0.7082, 0.1292, 0.5431], ["Si", 0.5074, 0.6729, 0.8198], ["O", 0.4226, 0.79, 0.904], ["O", 0.5472, 0.5891, 0.7224], ["Si", 0.4683, 0.6998, 0.7274], ["O", 0.812, 0.3028, 0.6747], ["O", 0.1776, 0.345, 0.4936], ["N", 0.0768, 0.011, 0.6289], ["N", 0.4653, 0.377, 0.8844], ["Si", 0.9207, 0.6814, 0.8325], ["N", 0.2618, 0.9617, 0.907], ["O", 0.8193, 0.9331, 0.54], ["N", 0.5818, 0.7629, 0.8554], ["O", 0.7275, 0.605, 0.6747], ["Si", 0.1444, 0.7857, 0.8425], ["Si", 0.6794, 0.5552, 0.7165], ["O", 0.6695, 0.4204, 0.7169], ["Si", 0.53, 0.8647, 0.8892], ["O", 0.5549, 0.6621, 0.5106], ["Si", 0.0397, 0.291, 0.4918], ["Si", 0.3045, 0.8308, 0.9233], ["N", 0.0841, 0.5752, 0.7393], ["N", 0.5296, 0.0553, 0.4822], ["O", 0.8583, 0.697, 0.6201]]}, "structure_after_r2scan": {"lattice_angstrom": [[11.782, 0.0, 0.0], [0.0, 11.782, 0.0], [0.0, 0.0, 33.538]], "sites_fractional": [["Ga", 0.0001, 0.0253, 0.4473], ["In", 0.2244, 0.2087, 0.4441], ["Ga", 0.0285, 0.4927, 0.4331], ["In", 0.2816, 0.7842, 0.4351], ["Ga", 0.4981, 0.9908, 0.431], ["In", 0.7882, 0.2866, 0.4414], ["Ga", 0.5395, 0.5262, 0.4346], ["In", 0.696, 0.6901, 0.4376], ["As", 0.1346, 0.3616, 0.3919], ["As", 0.3882, 0.1366, 0.3956], ["As", 0.1116, 0.8873, 0.3994], ["As", 0.3917, 0.6313, 0.3938], ["As", 0.6283, 0.3781, 0.3939], ["As", 0.8864, 0.1332, 0.3958], ["As", 0.625, 0.8679, 0.3937], ["As", 0.8921, 0.6275, 0.4007], ["Ga", 0.0026, 0.2511, 0.3509], ["In", 0.2508, 0.003, 0.353], ["Ga", 0.0024, 0.7547, 0.3545], ["In", 0.2561, 0.5049, 0.3515], ["Ga", 0.5051, 0.2574, 0.3513], ["In", 0.7539, 0.0036, 0.3524], ["Ga", 0.5032, 0.7542, 0.35], ["In", 0.7612, 0.5086, 0.3517], ["As", 0.1151, 0.125, 0.3074], ["As", 0.385, 0.375, 0.3074], ["As", 0.1151, 0.625, 0.3074], ["As", 0.385, 0.875, 0.3074], ["As", 0.6151, 0.125, 0.3074], ["As", 0.885, 0.375, 0.3074], ["As", 0.6151, 0.625, 0.3074], ["As", 0.885, 0.875, 0.3074], ["Ga", 0.0, 0.0, 0.2635], ["In", 0.25, 0.25, 0.2635], ["Ga", 0.0, 0.5, 0.2635], ["In", 0.25, 0.75, 0.2635], ["Ga", 0.5, 0.0, 0.2635], ["In", 0.75, 0.25, 0.2635], ["Ga", 0.5, 0.5, 0.2635], ["In", 0.75, 0.75, 0.2635], ["As", 0.1151, 0.375, 0.2196], ["As", 0.385, 0.125, 0.2196], ["As", 0.1151, 0.875, 0.2196], ["As", 0.385, 0.625, 0.2196], ["As", 0.6151, 0.375, 0.2196], ["As", 0.885, 0.125, 0.2196], ["As", 0.6151, 0.875, 0.2196], ["As", 0.885, 0.625, 0.2196], ["Ga", 0.0, 0.25, 0.1756], ["In", 0.25, 0.0, 0.1756], ["Ga", 0.0, 0.75, 0.1756], ["In", 0.25, 0.5, 0.1756], ["Ga", 0.5, 0.25, 0.1756], ["In", 0.75, 0.0, 0.1756], ["Ga", 0.5, 0.75, 0.1756], ["In", 0.75, 0.5, 0.1756], ["As", 0.1151, 0.125, 0.1317], ["As", 0.385, 0.375, 0.1317], ["As", 0.1151, 0.625, 0.1317], ["As", 0.385, 0.875, 0.1317], ["As", 0.6151, 0.125, 0.1317], ["As", 0.885, 0.375, 0.1317], ["As", 0.6151, 0.625, 0.1317], ["As", 0.885, 0.875, 0.1317], ["Ga", 0.9982, 1.0, 0.089], ["In", 0.2558, 0.244, 0.0878], ["Ga", 0.0015, 0.502, 0.0873], ["In", 0.239, 0.7536, 0.0853], ["Ga", 0.4944, 0.0066, 0.0914], ["In", 0.7508, 0.2484, 0.0873], ["Ga", 0.5035, 0.5005, 0.0884], ["In", 0.7456, 0.7461, 0.0834], ["As", 0.1211, 0.374, 0.046], ["As", 0.3814, 0.1093, 0.0428], ["As", 0.0928, 0.8757, 0.0415], ["As", 0.3843, 0.6232, 0.0448], ["As", 0.6204, 0.3782, 0.0412], ["As", 0.896, 0.1274, 0.0436], ["As", 0.5908, 0.8817, 0.0479], ["As", 0.8813, 0.6072, 0.0388], ["Ga", 0.0385, 0.2329, 0.9991], ["In", 0.2347, 0.9897, 0.9955], ["Ga", 0.9461, 0.7737, 0.9978], ["In", 0.2879, 0.4604, 0.0059], ["Ga", 0.4891, 0.253, 0.0058], ["In", 0.7523, 0.9896, 0.0113], ["Ga", 0.4598, 0.7729, 0.0008], ["In", 0.8055, 0.4252, 0.9967], ["O", 0.14, 0.6274, 0.6689], ["O", 0.8837, 0.9351, 0.839], ["Si", 0.1017, 0.2607, 0.7868], ["N", 0.0264, 0.3347, 0.5422], ["N", 0.3675, 0.3271, 0.9712], ["Si", 0.7541, 0.9385, 0.7599], ["O", 0.7253, 0.7915, 0.4929], ["O", 0.6254, 0.7867, 0.5682], ["N", 0.3601, 0.1671, 0.9239], ["Si", 0.107, 0.4351, 0.9044], ["O", 0.3935, 0.6068, 0.8468], ["N", 0.557, 0.1701, 0.6289], ["O", 0.4375, 0.3709, 0.6147], ["Si", 0.0669, 0.6736, 0.7071], ["Si", 0.1005, 0.7938, 0.5543], ["O", 0.2054, 0.0669, 0.698], ["Si", 0.5322, 0.2698, 0.854], ["Si", 0.4145, 0.9691, 0.5001], ["O", 0.4738, 0.9763, 0.8827], ["O", 0.1515, 0.5368, 0.5328], ["Si", 0.0595, 0.0398, 0.5828], ["O", 0.0071, 0.3322, 0.8103], ["O", 0.6131, 0.2934, 0.8143], ["O", 0.7514, 0.0177, 0.6121], ["Si", 0.8627, 0.6997, 0.7513], ["Si", 0.6919, 0.7702, 0.9594], ["Si", 0.5078, 0.8546, 0.5711], ["Si", 0.0972, 0.0844, 0.6709], ["Si", 0.7293, 0.2854, 0.7144], ["Si", 0.1561, 0.4014, 0.5406], ["O", 0.4341, 0.1874, 0.8344], ["Si", 0.6882, 0.6622, 0.8826], ["O", 0.6942, 0.9706, 0.8015], ["Si", 0.271, 0.5768, 0.6749], ["O", 0.4243, 0.7997, 0.6042], ["N", 0.9233, 0.7, 0.7039], ["N", 0.7968, 0.4005, 0.8292], ["Si", 0.9501, 0.298, 0.6665], ["Si", 0.2688, 0.806, 0.7026], ["N", 0.7831, 0.6271, 0.5459], ["Si", 0.6276, 0.8796, 0.6901], ["O", 0.5674, 0.2453, 0.9532], ["O", 0.175, 0.3435, 0.9318], ["O", 0.8653, 0.0183, 0.7541], ["O", 0.5766, 0.299, 0.5608], ["Si", 0.4445, 0.5728, 0.5132], ["N", 0.1813, 0.6535, 0.8193], ["N", 0.2117, 0.7152, 0.8943], ["O", 0.0417, 0.7653, 0.9528], ["O", 0.208, 0.7768, 0.584], ["Si", 0.9483, 0.9063, 0.8798], ["O", 0.2597, 0.8392, 0.6561], ["O", 0.748, 0.6872, 0.925], ["Si", 0.8894, 0.3115, 0.9244], ["Si", 0.6972, 0.2644, 0.5405], ["N", 0.6861, 0.2463, 0.4891], ["O", 0.2079, 0.2459, 0.817], ["N", 0.5759, 0.9835, 0.661], ["O", 0.0265, 0.1515, 0.7737], ["N", 0.1649, 0.1536, 0.9767], ["Si", 0.6584, 0.1012, 0.4971], ["O", 0.3029, 0.982, 0.5973], ["N", 0.9997, 0.7556, 0.8719], ["O", 0.7816, 0.8061, 0.7593], ["O", 0.9297, 0.9012, 0.4713], ["Si", 0.3206, 0.0469, 0.7258], ["O", 0.0214, 0.4035, 0.6872], ["Si", 0.3609, 0.0476, 0.8956], ["O", 0.7747, 0.5905, 0.7538], ["Si", 0.6143, 0.0384, 0.6164], ["Si", 0.6971, 0.2169, 0.9244], ["N", 0.9638, 0.7067, 0.7884], ["O", 0.5957, 0.5519, 0.8111], ["O", 0.7345, 0.8086, 0.6721], ["O", 0.381, 0.188, 0.5767], ["O", 0.5863, 0.7029, 0.9789], ["O", 0.3223, 0.553, 0.6307], ["O", 0.2708, 0.0794, 0.8564], ["O", 0.6642, 0.9623, 0.7264], ["N", 0.799, 0.252, 0.7577], ["O", 0.9559, 0.3664, 0.4649], ["O", 0.9537, 0.3096, 0.6184], ["O", 0.836, 0.1939, 0.9076], ["N", 0.1688, 0.8958, 0.829], ["O", 0.6301, 0.1941, 0.7046], ["Si", 0.123, 0.4339, 0.7181], ["Si", 0.677, 0.7063, 0.5333], ["O", 0.9951, 0.7148, 0.5651], ["N", 0.3418, 0.6757, 0.706], ["Si", 0.8882, 0.1429, 0.773], ["O", 0.536, 0.793, 0.7088], ["O", 0.8006, 0.3367, 0.559], ["N", 0.3129, 0.0935, 0.7713], ["O", 0.9378, 0.5055, 0.5853], ["N", 0.7865, 0.6397, 0.8456], ["Si", 0.8882, 0.634, 0.5783], ["O", 0.4205, 0.1114, 0.7002], ["O", 0.0508, 0.9954, 0.8881], ["Si", 0.8116, 0.9058, 0.4951], ["O", 0.0711, 0.9275, 0.5542], ["O", 0.4662, 0.7093, 0.7804], ["Si", 0.4898, 0.2551, 0.5956], ["Si", 0.5411, 0.1199, 0.678], ["O", 0.1374, 0.5875, 0.4563], ["Si", 0.0686, 0.6004, 0.7906], ["O", 0.3279, 0.6393, 0.4967], ["Si", 0.2963, 0.8496, 0.6105], ["O", 0.5424, 0.9844, 0.5801], ["Si", 0.749, 0.2753, 0.8063], ["N", 0.3248, 0.8329, 0.9764], ["N", 0.7982, 0.8287, 0.9874], ["Si", 0.0738, 0.69, 0.9157], ["O", 0.1444, 0.3326, 0.7491], ["O", 0.068, 0.556, 0.9261], ["O", 0.7495, 0.016, 0.4748], ["O", 0.6275, 0.2052, 0.8827], ["O", 0.2076, 0.4806, 0.8737], ["Si", 0.9246, 0.3719, 0.5767], ["N", 0.3714, 0.9186, 0.4553], ["O", 0.702, 0.0125, 0.8741], ["O", 0.3178, 0.0482, 0.5211], ["Si", 0.2616, 0.599, 0.8579], ["Si", 0.3139, 0.1557, 0.8133], ["N", 0.9949, 0.5403, 0.8311], ["N", 0.9412, 0.3291, 0.971], ["O", 0.1605, 0.128, 0.5686], ["O", 0.7087, 0.0831, 0.949], ["Si", 0.8147, 0.6961, 0.6672], ["O", 0.9348, 0.0941, 0.5724], ["O", 0.4396, 0.8619, 0.5295], ["O", 0.3329, 0.9073, 0.7254], ["Si", 0.4512, 0.2895, 0.9268], ["O", 0.8605, 0.923, 0.9163], ["N", 0.824, 0.154, 0.8209], ["Si", 0.1886, 0.6253, 0.4989], ["O", 0.4125, 0.5283, 0.5576], ["O", 0.4705, 0.4765, 0.4802], ["N", 0.977, 0.3779, 0.8894], ["O", 0.6523, 0.5274, 0.8824], ["N", 0.6313, 0.8744, 0.929], ["N", 0.0689, 0.1542, 0.4727], ["O", 0.2456, 0.4552, 0.6964], ["Si", 0.9403, 0.4109, 0.8406], ["Si", 0.3535, 0.4639, 0.5952], ["Si", 0.7307, 0.9747, 0.9184], ["O", 0.7504, 0.3515, 0.9358], ["Si", 0.1764, 0.9759, 0.8684], ["O", 0.1446, 0.7526, 0.5098], ["Si", 0.2534, 0.2381, 0.9511], ["O", 0.2439, 0.3923, 0.5774], ["Si", 0.7075, 0.5129, 0.8373], ["Si", 0.7763, 0.0253, 0.8347], ["O", 0.1398, 0.7859, 0.7204], ["Si", 0.8089, 0.0389, 0.5689], ["N", 0.0049, 0.1779, 0.6844], ["Si", 0.2926, 0.0882, 0.5666], ["N", 0.7094, 0.1193, 0.5459], ["Si", 0.5079, 0.6561, 0.8232], ["O", 0.4231, 0.775, 0.909], ["O", 0.5528, 0.5803, 0.7253], ["Si", 0.4724, 0.6893, 0.7309], ["O", 0.8162, 0.3039, 0.678], ["O", 0.1792, 0.3384, 0.4955], ["N", 0.0727, 0.0085, 0.6314], ["N", 0.4681, 0.3594, 0.8853], ["Si", 0.9202, 0.6655, 0.8356], ["N", 0.261, 0.9472, 0.9099], ["O", 0.8219, 0.9232, 0.5427], ["N", 0.5813, 0.7451, 0.8595], ["O", 0.7342, 0.5872, 0.6783], ["Si", 0.1427, 0.7711, 0.8448], ["Si", 0.6836, 0.5416, 0.7203], ["O", 0.6722, 0.407, 0.7237], ["Si", 0.5297, 0.8483, 0.8926], ["O", 0.5587, 0.6518, 0.5142], ["Si", 0.0412, 0.2848, 0.4937], ["Si", 0.3034, 0.8166, 0.9268], ["N", 0.0872, 0.5601, 0.7426], ["N", 0.5306, 0.0468, 0.4849], ["O", 0.8609, 0.6841, 0.6231]]}, "definitions": "The barrier for holes is the channel's valence edge less the insulator's, and that for electrons is the insulator's conduction edge less the channel's. By our own rule, the glass's valence edge passes over one filled level for every 20 anions, which in oxides usually puts it 0.2 to 0.7 eV under the highest, and with nitrogen can put it further. Its conduction edge passes over up to as many empty levels that are spread over fewer than ten atoms.", "run_times": ["r²SCAN and HSE06 on the channel's crystal in our DFT code (8 atoms): 279 s on 16 vCPUs (AMD EPYC).", "melt, quench and vibrations of the glass with PET-MAD, 6 runs (118 atoms): 2,823 to 2,901 s each on 4 vCPUs (AMD EPYC).", "r²SCAN relaxation of the glass in our DFT code, 6 runs (118 atoms): 81 to 374 s each on 16 vCPUs (AMD EPYC, Intel Xeon).", "levels of the glass in our DFT code, once with HSE06 and twice with dielectric-dependent PBE0, 6 runs (118 atoms): 159 to 203 s each on 16 vCPUs (AMD EPYC).", "melt and quench of the insulator on the channel with PET-MAD, 10 runs (268 atoms): 665 to 4,477 s each on 16 vCPUs (AMD EPYC, Intel Xeon).", "r²SCAN relaxation of the stack in our DFT code, 10 runs (268 atoms): 229 to 863 s each on 16 vCPUs (AMD EPYC, Intel Xeon)."]}